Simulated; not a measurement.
{"formula": "Pd4Au4Sn", "space_group": "I4/mmm", "property": "relaxed structure and formation energy", "method": {"name": "r²SCAN", "program": "dft", "known_error": "On alloys and other crystals with few anions or none in our tests, it missed measured formation enthalpies by 0.05 eV per atom and volumes by 1.5% on average. Its competing phases and elements may have used any of our builds. Put on one zero, their energies agreed within 0.13 meV per atom in nine of ten, but about one magnetic run in fifty ended in another state."}, "notes": ["A learned potential took the relaxation's first steps, and DFT finished it. No distortion of lower symmetry was looked for, except any that an order of spins or orbitals brings, so the crystal may be unstable against one.", "The values with spin–orbit coupling rest on a further run, with no atom moved. All the others leave it out.", "The hull is built from a list of measured and predicted phases of these elements, in the same method. Most of those were relaxed by a learned potential and then loosely by DFT, which in a few left the potential's cell as it was.", "In our tests the cohesive energies of 22 transition metals missed by 0.4 eV per atom on average, and a compound carries its elements' errors in proportion.", "The states at the Fermi level are averaged over about 0.1 eV.", "The formation energy is relative to fcc Pd (ferromagnetic in r²SCAN, unlike the real metal; the moments lower that metal by about 10 meV per Pd atom), fcc Au and grey Sn.", "Our list of phases has no other structure of this formula, so none was compared.", "r²SCAN puts grey tin, the reference for Sn, about 0.1 eV per atom too far below white tin, the metal (against the real difference in Mehl et al., arXiv:2010.07168). So a metal's formation energy can be about 0.1 eV too high for each Sn atom, as our fit to measured intermetallics also finds, with a wide scatter. That changes its energy above the hull only where elemental Sn is a competing phase."], "structure": {"cell": {"a": 8.412, "c": 4.244}, "sites": [["Pd", "8i", 0.3306, 0, 0], ["Au", "8h", 0.3303, 0.3303, 0], ["Sn", "2a", 0, 0, 0]], "relaxed_in": "r²SCAN", "before_relaxation": {"source": "a calculated one from the Alexandria database", "space_group": "I4/mmm", "cell": {"a": 8.483, "c": 4.297}, "sites": [["Pd", "8i", 0.3313, 0, 0], ["Au", "8h", 0.3303, 0.3303, 0], ["Sn", "2a", 0, 0, 0]]}}, "values": {"formation_energy_eV_per_atom": -0.181, "energy_above_hull_meV_per_atom": 83, "cohesive_energy_eV_per_atom": 3.89, "band_gap_eV": 0.0, "states_at_fermi_level_per_eV_per_atom": 0.37, "unenhanced_sommerfeld_coefficient_mJ_per_K2_per_mol_of_atoms": 0.88, "density_g_per_cm3": 14.73, "volume_Å3_per_atom": 16.68, "magnetic_order": "none", "formation_energy_with_spin_orbit_eV_per_atom": -0.184, "band_gap_with_spin_orbit_eV": 0.0, "states_at_fermi_level_with_spin_orbit_per_eV_per_atom": 0.38, "dimensions_of_bonding": 3, "is_polar": false, "nearest_neighbours_Å": {"Pd–Au": 2.78, "Pd–Sn": 2.78}, "neighbours": {"Pd": "6 Au (2 at 2.78 and 4 at 2.89 Å), 1 Sn at 2.78 Å and 5 Pd (1 at 2.85 and 4 at 2.93 Å) [cuboctahedron]", "Au": "6 Pd (2 at 2.78 and 4 at 2.89 Å), 4 Au (2 at 2.85 and 2 at 2.86 Å) and 2 Sn at 2.93 Å [cuboctahedron]", "Sn": "4 Pd at 2.78 Å and 8 Au at 2.93 Å [cuboctahedron]"}, "lowest_mixture_of_other_formulas": [{"formula": "Pd3Sn", "space_group": "Pm-3m", "share_of_atoms": 0.444, "formation_energy_eV_per_atom": -0.5, "structure_is_from": "the Materials Project"}, {"formula": "PdAu5", "space_group": "Cmmm", "share_of_atoms": 0.333, "formation_energy_eV_per_atom": -0.064, "structure_is_from": "Alexandria"}, {"formula": "PdAu3", "space_group": "I4/mmm", "share_of_atoms": 0.222, "formation_energy_eV_per_atom": -0.092, "structure_is_from": "the Materials Project"}], "energy_above_that_mixture_meV_per_atom": 83}, "notes_on_the_results": {"notes": ["No lower state came from starting with parallel spins."]}, "run_times": {"relaxation_and_ground_state": ["The learned potential PET-MAD, first guess at the structure, which DFT may not use (9 atoms): 13 s on 4 vCPUs (AMD EPYC).", "r²SCAN single point, 5 runs (9 atoms): from 9 s (81 k-points, spin-polarised) to 15 s (648 k-points) on 4 vCPUs (Intel Xeon), summing to 59 s.", "r²SCAN relaxation, 2 runs (9 atoms): 7 s (320 k-points, 6 steps) and 10 s (648 k-points, 5 steps) on 16 vCPUs (AMD EPYC).", "r²SCAN single point with band energies (9 atoms, 320 k-points, bands at 150 k-points): 10 s on 16 vCPUs (AMD EPYC).", "r²SCAN single point with density of states (9 atoms, 192 k-points, 1,536-point k-mesh for the density of states): 20 s on 4 vCPUs (Intel Xeon).", "r²SCAN+SOC single point with density of states (9 atoms, 192 k-points, 1,536-point k-mesh for the density of states): 26 s on 16 vCPUs (AMD EPYC).", "Together these used 20 vCPU-minutes."]}}